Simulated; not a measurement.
{"formula": "La4MgPd", "space_group": "F-43m", "property": "orbital make-up of the electronic states", "method": {"name": "r²SCAN, with Löwdin's projections of the states", "program": "our DFT code", "known_error": "In our tests on 61 crystals, our DFT code and VASP agreed within 0.05 eV on a centre and 1 point on a share nine times in ten, but another choice of orbitals often changes a share by 10 to 60% of itself, and typically moves a centre by 0.1 eV, or by 0.3 for an early metal's d and 0.7 for a metal's p."}, "notes": ["Our DFT code projects the states on free atoms' orbitals, made orthogonal by Löwdin's method, and our own script averages over energy, so counts and shares are approximate.", "A shell's centre is the mean energy of the middle 80% of its filled states, over all its element's atoms, and its marks are the means around their 10% and 90% points. Its count includes its share of the bonds, so a formally empty shell has one too.", "Energies are from the Fermi level, and states are counted down to −12 eV, or −17 for La 5d. A shell may have gaps between its marks, so its centre is a mean and needn't be a level. Weight in a distant band can pull a mark far out, and the centre too.", "Densities of states are of both spins, and are converged to about 5%, except beside narrow peaks and in dips. Those at the Fermi level are averaged over about 0.1 eV, so beside a steep edge they take in its tail.", "The rest of the states lies in shells that aren't named, such as most elements' outer s, or in no orbital, as between the atoms. Most metals' empty p shells aren't projected on, so their neighbours' counts and shares take in part of that weight.", "The d shell of La is wide enough to take in part of the neighbours' states, so its weight in the filled states and at the Fermi level can be too high.", "The f shell of La is empty in the free atom, so its count is mixed in from other states, and its weight in the filled states and at the Fermi level depends much on the projection."], "values": {"filled_shells": {"La 5d": {"electrons_per_atom": 2.3, "centre_eV": -1.18, "lower_mark_eV": -3.3, "upper_mark_eV": -0.2}, "La 4f": {"electrons_per_atom": 0.1, "centre_eV": -1.26, "lower_mark_eV": -3.7, "upper_mark_eV": -0.1}, "Pd 4d": {"electrons_per_atom": 9.1, "centre_eV": -3.69, "lower_mark_eV": -3.9, "upper_mark_eV": -3.4}}, "states_at_the_fermi_level_per_eV_per_atom": 1.01, "mean_states_per_eV_per_atom_in_ranges_from_the_fermi_level": {"−1.5 to 0 eV": 0.98, "−0.3 to 0 eV": 0.92, "0 to 0.3 eV": 1.24, "0 to 1.5 eV": 1.66}, "shares_at_the_fermi_level_percent": {"La 5d": 76, "La 4f": 7, "Pd 4d": 3, "the rest": 14}, "states_at_the_fermi_level_per_eV_per_atom_of_its_element": {"La 5d": 1.15, "La 4f": 0.11, "Pd 4d": 0.17}}, "structure": {"cell": {"a": 14.545}, "sites": [["La", "16e", 0.0979, 0.0979, 0.0979], ["La", "24f", 0.3145, 0, 0], ["La", "24g", 0.558, 0.25, 0.25], ["Mg", "16e", 0.328, 0.328, 0.328], ["Pd", "16e", 0.893, 0.893, 0.893]], "relaxed_in": "r²SCAN", "starting_structure": "a calculated one from the Alexandria database"}, "ground_state": {"method": "r²SCAN", "program": "our DFT code", "energy_above_hull_meV_per_atom": 0, "magnetic_order": "none"}, "notes_on_the_results": {"notes": ["Within 1.5 eV of the Fermi level the density of states, per eV and atom and averaged over about 0.1 eV, is highest (2.63) at the upper end of that range. Within 1.5 eV of the Fermi level it is lowest (0.79) at −0.75 eV."]}, "run_times": {"this_property": ["Our DFT code, r²SCAN single point with density of states (24 atoms, 5×5×5 k-mesh, 8×8×8 k-mesh for the density of states, spin-polarised): 3.4 min on 16 vCPUs (AMD EPYC)."]}}